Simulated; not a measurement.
{"formula": "La3Au9In2", "space_group": "Immm", "property": "optical response and colour of a metal", "method": {"name": "r²SCAN", "program": "dft", "known_error": "In our tests on 21 metals, its reflectance near 633 nm missed the measured one by 4 percentage points in the median, but by 19 to 28 in copper, TiN and AuAl₂, and in an earlier test by 38 in VN."}, "notes": ["The spectrum is that of independent particles, without local fields or spin–orbit coupling. The free electrons' damping isn't calculated, but taken as 0.1 eV. The transitions between bands are smeared by 0.1 eV, and their lifetimes, which would smooth peaks and dips, are left out.", "A reflectance is a flat surface's at normal incidence, and the colour is that of its mirror reflection in daylight. They and ε are means over polarisations. The film is free-standing and has that mean ε, and the sunlight is AM1.5G. The sphere is far smaller than the wavelength, and a value for a range is a mean over photon energy.", "r²SCAN puts the filled d bands of Au too high, so any transitions from them begin too low, in a true metal by some tenths of an eV. r²SCAN misplaces the f levels of La, so the transitions from or to them are unreliable.", "The lowest plasmon is taken as the first energy at which ε₁ rises through zero with an ε₂ under 2, or under 5 if that zero is sharp. The strongest peak of energy loss can lie far higher. Over 8 eV ε₁ often grazes zero, so the plasmon can be many eV wide, and another zero could have counted. Its energy hasn't been tested against measurement."], "values": {"unscreened_plasma_energy_of_free_electrons_eV": 3.62, "least_unscreened_plasma_energy_over_polarisations_eV": 3.36, "polarisation_of_plasmon_and_onset": "along a", "lowest_plasmon_eV": 11.35, "interband_onset_eV": null, "reflectance_percent": {"450 nm": 46, "550 nm": 61, "633 nm": 64, "650 nm": 65}, "permittivity_at_633_nm": {"ε1": -9.5, "ε2": 15}, "interband_ε2": {"0.5 eV": 90, "0.75 eV": 62, "1 eV": 47, "1.25 eV": 35, "1.5 eV": 24, "2 eV": 15, "3 eV": 8.9, "5 eV": 6.9}, "plasmonic_quality_−ε1/ε2_at_633_nm": 0.61, "colour_CIELAB": {"L*": 82, "a*": -1, "b*": 12, "C*": 12}, "sunlight_absorbed_by_an_opaque_piece_percent": 36, "daylight_through_a_10_nm_film_percent": 32, "width_of_hyperbolic_range_eV": 0.0, "absorption_of_a_small_sphere_in_water_um2_per_um3": {"400 to 700 nm": 23, "700 to 1350 nm": 4.5}, "mean_interband_ε2_from_800_to_2500_nm": 49}, "structure": {"cell": {"a": 4.675, "b": 9.614, "c": 14.008}, "sites": [["La", "2a", 0, 0, 0], ["La", "4i", 0, 0, 0.2848], ["Au", "2d", 0.5, 0, 0.5], ["Au", "8l", 0, 0.2929, 0.1404], ["Au", "8l", 0, 0.3592, 0.3441], ["In", "4h", 0, 0.1811, 0.5]], "relaxed_in": "r²SCAN", "starting_structure": "a calculated one from the Alexandria database"}, "ground_state": {"method": "r²SCAN", "program": "dft", "energy_above_hull_meV_per_atom": 42, "magnetic_order": "none"}, "notes_on_the_results": {"notes": ["The free electrons' plasma energy is 3.62 eV (4.0 along a, 3.4 along b and 3.4 along c). The plasmon is given for light polarised along a, where the crystal conducts best. With the transitions between bands, the lowest plasmon lies at 11.35 eV, where that polarisation's ε₁ rises through zero and ε₂, with the free electrons' part, is 1.3.", "For light polarised along a, the ε₂ of the transitions between bands is already over 1 at 0.3 eV, the lowest energy that is looked at, so no onset is given. A clear window, in which it stays under 1 just above the plasmon, is looked for only where the plasmon lies under 5 eV.", "At 633 nm, by axis, ε is −12 + 15i along a, −13 + 16i along b and −3.1 + 15i along c. Depending on the polarisation, it reflects 69% along a, 70% along b and 54% along c, a contrast of 16 points.", "The absorption of a small sphere of it in water has no strong, clear peak between 0.5 and 5 eV, but rises to 71 μm² per μm³ by 5 eV. The sphere's plasmon needs ε₁ near −3.5 and a small ε₂.", "From 2.93 eV to 4.33 eV, ε₁ is negative for one polarisation and positive for another. But to count as hyperbolic it has to be larger in size than ε₂ in both, and no such range is 0.05 eV wide. Within that stretch it comes nearest at 3.53 eV, where ε is −1.8 + 8.4i along a, 1.5 + 6.7i along b and 0.36 + 11i along c."]}, "run_times": {"this_property": ["r²SCAN single point with independent-particle optics (14 atoms, 189 k-points, 242 bands, k·p interpolation between the k-points): 4.0 min on 4 vCPUs (AMD EPYC)."]}}